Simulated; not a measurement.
{"material": "amorphous Si₀.₇Mg₀.₃O₁.₇ on monolayer MoS₂", "family": "amorphous insulators on monolayer channels", "design": {"channel": "MoS2", "host": "Si", "guest": "Mg", "share": 0.3, "nitrogen": 0}, "what": "one periodic stack of amorphous Si₀.₇Mg₀.₃O₁.₇ and monolayer MoS₂, with two interfaces", "formula": "Mg15Mo12H8O89S24Si35", "method": "A stack is periodic, with one perfect trigonal prismatic sheet of 12 formula units between the two faces of a film of the insulator. The film was melted and quenched alone by the learned potential PET-MAD, with every mass set to 25 u, and four hydrogens on each face, which extra anions balance (two H₂O in an oxide). Restraints kept it within 21 Å, the anions apart, and each hydrogen on an anion near its face. That potential, with D3's dispersion, laid the sheet on the film and set the stack's height. Then r²SCAN+rVV10 relaxed its atoms for up to about eight steps at Γ, and r²SCAN at one other k-point lined up the sheet and the film's middle by the potentials at their atoms. The insulator's edges are medians over 6 cells of the glass alone, which PET-MAD quenched and r²SCAN relaxed. They are from PBE0 with 1/ε∞ of exact exchange, in one snapshot of PET-MAD's zero-point and 300 K vibrations. The sheet is cut from the 2H crystal, as r²SCAN+rVV10 relaxes that. Its edges are the free sheet's in HSE06, each moved as spin–orbit coupling moves r²SCAN's. The code is our DFT code, but for the crystal, the spin–orbit shifts and the glass's ε∞, which are VASP's.", "check_against_measurements": {"summary": "This method failed its check, against 20 barriers for holes by photoemission on MoS₂ and WS₂ of one or more layers. A change of insulator was 1.31 eV off (root mean square), where 0.5 was allowed and predicting no change gives 1.28. The values were 1.0 eV off, and the worst, one each of TiO₂ and ZnO, 2.5 eV. Three changes of channel on silica were 0.95 eV off, against 0.57. Six conduction edges by internal photoemission were from 0.4 eV too low to 1.4 eV too high. These figures are from before hydrogen was tethered to the anions in the melt. The channel's gap, which the barrier for electrons subtracts, is unchecked, as are the density, the permittivity and the bonds.", "properties": {}}, "caveats": ["The barriers rest on the dipoles of the film's faces, which the potential and the assumed amount of hydrogen set, and the standard errors leave that out. The potential feels no long-range field, and nothing keeps a film unpolarised. So a stack's barriers are for the film's middle, between faces whose own can differ by 2 eV. An insulator that is grown on a sheet may meet it quite differently, and its screening of the sheet's gap isn't included.", "A stack has a gap if r²SCAN gives it over 0.3 eV at its one k-point. The others are averaged in, and the mean is unsound if they are the majority.", "By our own rule, a cell is partly crystallised if its cations' strongest Bragg peak is over half a perfect crystal's. Glassy ones have 0.15 to 0.4 of it, and some lie between.", "The hybrid's gaps of these glasses can miss those of real films by about 2 eV either way. Silica's is 9.9 eV against a measured 8.9 (Afanas'ev and Stesmans, 2000).", "The quick quench leaves defects in some films, such as molecules of water, or silicon with under four anions."], "against_photoemission": "This very pair wasn't compared. In the check's SiO₂ on monolayer MoS₂, the insulator's conduction edge over the channel's valence edge is 1.41 eV above one group's measured value. In the check's SiO₂ on multilayer MoS₂, the insulator's conduction edge over the channel's valence edge is 0.97 eV above one group's measured value. This design may miss by another amount.", "this_stack": {"electron_barrier_ev": 3.299, "hole_barrier_ev": 3.056, "r2scan_gap_at_one_k_point_ev": 2.119}, "mean_of_all_stacks": {"electron_barrier_ev": 2.945, "hole_barrier_ev": 3.411, "percent_with_a_gap": 100.0}, "partly_crystallised": false, "strongest_bragg_peak_of_the_cations": 0.157, "closest_pair_across_without_hydrogen": {"atoms": "S–O", "angstrom": 2.97}, "hydrogens_on_no_anion": 0, "oxygens_with_two_or_more_hydrogens": 1, "silicons_with_under_four_anions": 0, "quench_ps": 14.7, "structure_from_learned_potential": {"lattice_angstrom": [[11.0, 0.0, 0.0], [-5.5, 9.526, 0.0], [0.0, 0.0, 27.287]], "sites_fractional": [["Mo", 0.1606, 0.6622, 0.0541], ["S", 0.8275, 0.3289, 0.9973], ["S", 0.8272, 0.3283, 0.1115], ["Mo", 0.3264, 0.9946, 0.0535], ["S", 0.9934, 0.662, 0.9976], ["S", 0.995, 0.6624, 0.1115], ["Mo", 0.1596, 0.1618, 0.0543], ["S", 0.8285, 0.832, 0.9986], ["S", 0.8269, 0.8294, 0.1112], ["Mo", 0.3265, 0.4951, 0.0542], ["S", 0.993, 0.1619, 0.9974], ["S", 0.9942, 0.1633, 0.1115], ["Mo", 0.4931, 0.8287, 0.0542], ["S", 0.1602, 0.495, 0.9973], ["S", 0.1606, 0.496, 0.1112], ["Mo", 0.4918, 0.3265, 0.0544], ["S", 0.1596, 0.9956, 0.997], ["S", 0.1615, 0.9964, 0.1111], ["Mo", 0.6601, 0.663, 0.0545], ["S", 0.3262, 0.3282, 0.9973], ["S", 0.3262, 0.3286, 0.1113], ["Mo", 0.8271, 0.9971, 0.0549], ["S", 0.4938, 0.6622, 0.9973], ["S", 0.4926, 0.6622, 0.1111], ["Mo", 0.66, 0.1618, 0.0542], ["S", 0.3271, 0.8283, 0.9968], ["S", 0.3267, 0.8292, 0.1109], ["Mo", 0.8288, 0.4951, 0.0547], ["S", 0.4936, 0.162, 0.9969], ["S", 0.4915, 0.1593, 0.1107], ["Mo", 0.9947, 0.8291, 0.0546], ["S", 0.6606, 0.4942, 0.9987], ["S", 0.6607, 0.4959, 0.1106], ["Mo", 0.9936, 0.3285, 0.0543], ["S", 0.6604, 0.9952, 0.9974], ["S", 0.6591, 0.9954, 0.1115], ["Si", 0.602, 0.8657, 0.5314], ["Mg", 0.1371, 0.4392, 0.768], ["O", 0.3366, 0.8766, 0.2638], ["O", 0.6257, 0.8033, 0.3836], ["Si", 0.8133, 0.8275, 0.2829], ["Si", 0.4691, 0.7082, 0.816], ["Si", 0.6316, 0.2754, 0.7709], ["O", 0.7107, 0.237, 0.4962], ["Si", 0.1257, 0.4435, 0.6668], ["O", 0.5262, 0.8128, 0.7669], ["Si", 0.2414, 0.8855, 0.7344], ["Si", 0.6602, 0.8197, 0.6835], ["O", 0.5568, 0.8369, 0.4743], ["O", 0.3941, 0.0684, 0.6508], ["O", 0.0885, 0.842, 0.4946], ["O", 0.5717, 0.3544, 0.5516], ["O", 0.3178, 0.1111, 0.4625], ["O", 0.3796, 0.0435, 0.3401], ["Si", 0.8874, 0.4312, 0.8207], ["O", 0.1233, 0.7924, 0.8813], ["O", 0.3776, 0.6348, 0.419], ["O", 0.0928, 0.1633, 0.5486], ["Si", 0.6619, 0.4646, 0.5917], ["Si", 0.3318, 0.8318, 0.5524], ["O", 0.8338, 0.5229, 0.8478], ["Si", 0.6577, 0.5162, 0.4339], ["O", 0.9691, 0.522, 0.5445], ["O", 0.6978, 0.5606, 0.3765], ["Si", 0.9482, 0.4741, 0.2815], ["O", 0.6265, 0.3949, 0.2992], ["O", 0.7865, 0.0242, 0.7877], ["O", 0.402, 0.7776, 0.8518], ["O", 0.1658, 0.4865, 0.3696], ["Mg", 0.1978, 0.6563, 0.4138], ["O", 0.4797, 0.8483, 0.5681], ["Si", 0.2403, 0.9472, 0.4743], ["O", 0.5731, 0.1398, 0.2701], ["Si", 0.166, 0.7873, 0.2712], ["O", 0.9943, 0.1459, 0.8438], ["O", 0.9218, 0.9388, 0.3217], ["Si", 0.8002, 0.1847, 0.5266], ["Si", 0.1006, 0.2716, 0.5069], ["Mg", 0.7181, 0.6078, 0.8339], ["Mg", 0.1953, 0.7048, 0.836], ["O", 0.0042, 0.3081, 0.6971], ["O", 0.0601, 0.534, 0.4599], ["O", 0.0486, 0.2035, 0.3555], ["O", 0.0472, 0.4929, 0.6286], ["O", 0.4014, 0.0495, 0.8756], ["O", 0.7832, 0.6301, 0.5677], ["O", 0.5351, 0.3581, 0.4414], ["Si", 0.6449, 0.3053, 0.2554], ["O", 0.8788, 0.8827, 0.2282], ["O", 0.9974, 0.0935, 0.6408], ["O", 0.7929, 0.673, 0.29], ["O", 0.7477, 0.6811, 0.9036], ["Mg", 0.8545, 0.3849, 0.4472], ["O", 0.1437, 0.8048, 0.3305], ["Si", 0.7671, 0.766, 0.5823], ["O", 0.1522, 0.8711, 0.6844], ["O", 0.1535, 0.0363, 0.3725], ["O", 0.586, 0.5025, 0.6324], ["O", 0.8934, 0.3119, 0.3905], ["O", 0.3309, 0.599, 0.7803], ["O", 0.7287, 0.022, 0.5412], ["Si", 0.8478, 0.9148, 0.7724], ["Mg", 0.3852, 0.1483, 0.8194], ["O", 0.8659, 0.8194, 0.813], ["Si", 0.5473, 0.725, 0.4338], ["Mg", 0.8576, 0.1472, 0.6536], ["O", 0.0569, 0.515, 0.8122], ["Si", 0.2383, 0.9464, 0.6342], ["O", 0.6473, 0.7536, 0.5457], ["O", 0.9362, 0.2265, 0.493], ["O", 0.7538, 0.814, 0.7284], ["O", 0.0081, 0.0351, 0.7551], ["O", 0.1607, 0.138, 0.282], ["Mg", 0.3287, 0.272, 0.4249], ["O", 0.7146, 0.0226, 0.8786], ["O", 0.4114, 0.6461, 0.3258], ["Mg", 0.5204, 0.2337, 0.4962], ["O", 0.7254, 0.7893, 0.636], ["Si", 0.0422, 0.0474, 0.591], ["Mg", 0.1383, 0.2107, 0.6958], ["Si", 0.7482, 0.5373, 0.3248], ["Si", 0.4578, 0.0006, 0.2983], ["O", 0.2481, 0.8316, 0.6004], ["O", 0.1786, 0.2895, 0.7698], ["O", 0.889, 0.524, 0.3277], ["O", 0.3344, 0.0573, 0.7445], ["Mg", 0.621, 0.0075, 0.7477], ["Mg", 0.9211, 0.6685, 0.5101], ["Si", 0.0702, 0.0823, 0.3318], ["O", 0.5843, 0.1176, 0.794], ["O", 0.9968, 0.3658, 0.299], ["O", 0.854, 0.2772, 0.8428], ["O", 0.8005, 0.5385, 0.4597], ["O", 0.5316, 0.9281, 0.3275], ["Si", 0.834, 0.1209, 0.8418], ["O", 0.2415, 0.8694, 0.4177], ["Mg", 0.5312, 0.988, 0.8604], ["Si", 0.1005, 0.1484, 0.8012], ["O", 0.5617, 0.3048, 0.2065], ["Si", 0.9099, 0.4273, 0.595], ["O", 0.6616, 0.8149, 0.2865], ["O", 0.3619, 0.9525, 0.5123], ["O", 0.6853, 0.98, 0.6822], ["O", 0.4896, 0.6902, 0.6875], ["O", 0.8006, 0.3774, 0.7679], ["O", 0.5834, 0.2415, 0.7122], ["O", 0.3534, 0.8348, 0.7195], ["Mg", 0.0604, 0.8729, 0.8308], ["O", 0.9167, 0.8994, 0.569], ["O", 0.8547, 0.2584, 0.5836], ["O", 0.1592, 0.813, 0.7832], ["O", 0.8152, 0.387, 0.2442], ["O", 0.2152, 0.5719, 0.7055], ["O", 0.5425, 0.3314, 0.7993], ["Si", 0.5562, 0.7964, 0.3303], ["Si", 0.1104, 0.5366, 0.515], ["O", 0.2293, 0.3931, 0.6473], ["O", 0.1699, 0.0202, 0.6037], ["Si", 0.0161, 0.3327, 0.3563], ["O", 0.0809, 0.6197, 0.2593], ["Si", 0.3319, 0.5261, 0.3686], ["Mg", 0.4191, 0.4524, 0.6623], ["O", 0.3463, 0.2624, 0.6914], ["O", 0.2457, 0.6863, 0.5237], ["O", 0.1931, 0.2932, 0.4613], ["O", 0.5623, 0.6477, 0.8342], ["O", 0.6082, 0.6279, 0.4529], ["O", 0.1465, 0.422, 0.535], ["O", 0.116, 0.8735, 0.2366], ["Si", 0.2295, 0.9428, 0.3657], ["Si", 0.4185, 0.1691, 0.6981], ["O", 0.7804, 0.4328, 0.6173], ["Si", 0.3775, 0.6995, 0.7283], ["O", 0.3636, 0.4044, 0.3717], ["O", 0.1863, 0.0833, 0.8266], ["H", 0.8171, 0.8524, 0.2002], ["H", 0.1573, 0.0687, 0.2594], ["H", 0.0195, 0.8456, 0.2283], ["H", 0.5963, 0.3925, 0.1894], ["H", 0.0609, 0.7386, 0.9073], ["H", 0.7209, 0.613, 0.9297], ["H", 0.6861, 0.7202, 0.9056], ["H", 0.3154, 0.9855, 0.8922]]}, "structure_after_r2scan": {"lattice_angstrom": [[11.0, 0.0, 0.0], [-5.5, 9.526, 0.0], [0.0, 0.0, 27.287]], "sites_fractional": [["Mo", 0.1193, 0.6687, 0.0542], ["S", 0.7857, 0.3356, 0.9968], ["S", 0.7856, 0.335, 0.1115], ["Mo", 0.285, 0.0014, 0.0535], ["S", 0.9527, 0.6688, 0.9972], ["S", 0.953, 0.669, 0.1117], ["Mo", 0.1184, 0.1685, 0.0541], ["S", 0.7859, 0.8388, 0.9981], ["S", 0.7853, 0.8362, 0.1114], ["Mo", 0.2858, 0.502, 0.0541], ["S", 0.9517, 0.1689, 0.9969], ["S", 0.953, 0.17, 0.1117], ["Mo", 0.4524, 0.8356, 0.0543], ["S", 0.1192, 0.5021, 0.9967], ["S", 0.1193, 0.5022, 0.1114], ["Mo", 0.4509, 0.3339, 0.0542], ["S", 0.1179, 0.0016, 0.9965], ["S", 0.1195, 0.0022, 0.1113], ["Mo", 0.6185, 0.6696, 0.0544], ["S", 0.285, 0.3348, 0.9968], ["S", 0.2851, 0.3348, 0.1114], ["Mo", 0.7855, 0.0041, 0.0547], ["S", 0.4526, 0.6691, 0.9968], ["S", 0.4518, 0.6687, 0.1115], ["Mo", 0.6182, 0.169, 0.0541], ["S", 0.2861, 0.8347, 0.9966], ["S", 0.2856, 0.8357, 0.1113], ["Mo", 0.7864, 0.502, 0.0544], ["S", 0.452, 0.1687, 0.9965], ["S", 0.4498, 0.1662, 0.1108], ["Mo", 0.9525, 0.8357, 0.0544], ["S", 0.6186, 0.5015, 0.9978], ["S", 0.6186, 0.5022, 0.111], ["Mo", 0.9524, 0.3356, 0.0541], ["S", 0.6187, 0.0026, 0.997], ["S", 0.618, 0.0029, 0.1118], ["Si", 0.606, 0.8661, 0.53], ["Mg", 0.1394, 0.4327, 0.7668], ["O", 0.3409, 0.8663, 0.2634], ["O", 0.6306, 0.8053, 0.3819], ["Si", 0.8216, 0.8209, 0.2801], ["Si", 0.472, 0.6901, 0.8174], ["Si", 0.637, 0.2627, 0.7735], ["O", 0.7395, 0.253, 0.4928], ["Si", 0.144, 0.4544, 0.6671], ["O", 0.5403, 0.8001, 0.7703], ["Si", 0.2554, 0.8811, 0.7365], ["Si", 0.6733, 0.8231, 0.6825], ["O", 0.5604, 0.8386, 0.4727], ["O", 0.4025, 0.0601, 0.6521], ["O", 0.1075, 0.8565, 0.4953], ["O", 0.6072, 0.3753, 0.5492], ["O", 0.344, 0.119, 0.4621], ["O", 0.3871, 0.036, 0.3387], ["Si", 0.8916, 0.4188, 0.8237], ["O", 0.1184, 0.778, 0.8825], ["O", 0.3822, 0.6354, 0.4171], ["O", 0.134, 0.1836, 0.5539], ["Si", 0.6899, 0.4832, 0.591], ["Si", 0.3382, 0.8258, 0.5519], ["O", 0.8372, 0.5111, 0.8502], ["Si", 0.6723, 0.528, 0.4319], ["O", 0.9816, 0.5275, 0.5416], ["O", 0.7074, 0.5686, 0.3737], ["Si", 0.9507, 0.4617, 0.2825], ["O", 0.6318, 0.3935, 0.2981], ["O", 0.7938, 0.0193, 0.7873], ["O", 0.4038, 0.76, 0.8528], ["O", 0.1724, 0.4795, 0.3674], ["Mg", 0.202, 0.6587, 0.4079], ["O", 0.4775, 0.8232, 0.5677], ["Si", 0.2618, 0.956, 0.4757], ["O", 0.5708, 0.1368, 0.2661], ["Si", 0.1726, 0.773, 0.2751], ["O", 0.0006, 0.1383, 0.8442], ["O", 0.9269, 0.9353, 0.3188], ["Si", 0.813, 0.1875, 0.5258], ["Si", 0.1152, 0.2679, 0.508], ["Mg", 0.7264, 0.602, 0.8357], ["Mg", 0.1983, 0.6943, 0.8385], ["O", 0.0223, 0.3233, 0.6994], ["O", 0.0667, 0.5358, 0.4552], ["O", 0.0601, 0.1962, 0.3558], ["O", 0.0681, 0.4959, 0.6252], ["O", 0.4027, 0.0298, 0.8771], ["O", 0.8091, 0.6504, 0.5677], ["O", 0.557, 0.3668, 0.4397], ["Si", 0.6486, 0.3041, 0.2538], ["O", 0.8846, 0.8747, 0.2252], ["O", 0.0154, 0.1071, 0.6432], ["O", 0.8099, 0.6694, 0.287], ["O", 0.7689, 0.6939, 0.9041], ["Mg", 0.8619, 0.396, 0.4421], ["O", 0.1646, 0.7845, 0.3363], ["Si", 0.7869, 0.7839, 0.58], ["O", 0.1651, 0.8553, 0.6861], ["O", 0.1537, 0.0165, 0.3704], ["O", 0.6069, 0.5141, 0.6311], ["O", 0.9031, 0.3033, 0.3916], ["O", 0.3383, 0.5874, 0.7788], ["O", 0.7104, 0.028, 0.5421], ["Si", 0.8549, 0.9099, 0.7721], ["Mg", 0.392, 0.1379, 0.8223], ["O", 0.8696, 0.8117, 0.8127], ["Si", 0.5516, 0.7276, 0.4322], ["Mg", 0.8721, 0.1541, 0.6596], ["O", 0.0611, 0.5033, 0.8145], ["Si", 0.2462, 0.9367, 0.636], ["O", 0.6723, 0.7689, 0.5406], ["O", 0.9457, 0.1967, 0.4976], ["O", 0.7682, 0.813, 0.7261], ["O", 0.0168, 0.0284, 0.7563], ["O", 0.1721, 0.135, 0.2822], ["Mg", 0.3501, 0.281, 0.4266], ["O", 0.7205, 0.005, 0.8787], ["O", 0.4158, 0.6459, 0.3245], ["Mg", 0.5484, 0.2486, 0.4953], ["O", 0.736, 0.8004, 0.633], ["Si", 0.0621, 0.0602, 0.5938], ["Mg", 0.1612, 0.2206, 0.6967], ["Si", 0.7561, 0.5353, 0.3233], ["Si", 0.4642, 0.996, 0.2956], ["O", 0.2538, 0.8249, 0.5999], ["O", 0.1858, 0.284, 0.7707], ["O", 0.8915, 0.5126, 0.3288], ["O", 0.3389, 0.0534, 0.745], ["Mg", 0.615, 0.9934, 0.7486], ["Mg", 0.9395, 0.6807, 0.5085], ["Si", 0.0776, 0.0736, 0.331], ["O", 0.5865, 0.1045, 0.7971], ["O", 0.9975, 0.3516, 0.2993], ["O", 0.8559, 0.2649, 0.8467], ["O", 0.8185, 0.557, 0.4566], ["O", 0.5493, 0.9309, 0.3216], ["Si", 0.8391, 0.1097, 0.8425], ["O", 0.2612, 0.8741, 0.4201], ["Mg", 0.5355, 0.971, 0.8618], ["Si", 0.1083, 0.1422, 0.802], ["O", 0.5716, 0.3128, 0.2046], ["Si", 0.9281, 0.4348, 0.5929], ["O", 0.6664, 0.7993, 0.2848], ["O", 0.3782, 0.956, 0.515], ["O", 0.6968, 0.9825, 0.6844], ["O", 0.504, 0.6943, 0.6874], ["O", 0.8062, 0.363, 0.7708], ["O", 0.5922, 0.2284, 0.7144], ["O", 0.3808, 0.8444, 0.7249], ["Mg", 0.0667, 0.8661, 0.8307], ["O", 0.9315, 0.9248, 0.5679], ["O", 0.8682, 0.2664, 0.5815], ["O", 0.1721, 0.8073, 0.7851], ["O", 0.8192, 0.3791, 0.2445], ["O", 0.2298, 0.5871, 0.7043], ["O", 0.5477, 0.3198, 0.8009], ["Si", 0.5641, 0.7936, 0.3279], ["Si", 0.1177, 0.5382, 0.5102], ["O", 0.2486, 0.4011, 0.6513], ["O", 0.1727, 0.0112, 0.6091], ["Si", 0.024, 0.323, 0.3566], ["O", 0.0858, 0.6075, 0.2611], ["Si", 0.3397, 0.5249, 0.3676], ["Mg", 0.4392, 0.4545, 0.6618], ["O", 0.3652, 0.2638, 0.691], ["O", 0.2505, 0.6896, 0.5186], ["O", 0.2045, 0.2867, 0.4615], ["O", 0.5608, 0.6253, 0.8368], ["O", 0.6136, 0.6312, 0.4509], ["O", 0.1519, 0.4229, 0.5303], ["O", 0.1152, 0.8639, 0.2473], ["Si", 0.2417, 0.9354, 0.3671], ["Si", 0.4289, 0.1632, 0.699], ["O", 0.8072, 0.4517, 0.6176], ["Si", 0.3926, 0.6984, 0.7295], ["O", 0.3777, 0.4076, 0.3719], ["O", 0.1935, 0.0768, 0.8278], ["H", 0.8226, 0.8485, 0.1973], ["H", 0.1704, 0.0658, 0.2599], ["H", 0.0245, 0.8319, 0.2321], ["H", 0.5927, 0.4043, 0.1935], ["H", 0.0445, 0.7177, 0.9045], ["H", 0.7138, 0.6243, 0.9287], ["H", 0.7277, 0.7538, 0.9015], ["H", 0.3174, 0.9689, 0.8946]]}, "definitions": "The barrier for holes is the channel's valence edge less the insulator's, and that for electrons is the insulator's conduction edge less the channel's. By our own rule, the glass's valence edge passes over one filled level for every 20 anions, which in oxides usually puts it 0.2 to 0.7 eV under the highest, and with nitrogen can put it further. Its conduction edge passes over up to as many empty levels that are spread over fewer than ten atoms.", "run_times": ["r²SCAN and HSE06 on the channel in our DFT code, 2 runs (3 to 12 atoms): 8 to 30 s each on 16 vCPUs (AMD EPYC, Intel Xeon).", "melt, quench and vibrations of the glass with PET-MAD, 6 runs (119 atoms): 2,478 to 2,575 s each on 4 vCPUs (AMD EPYC).", "r²SCAN relaxation of the glass in our DFT code, 6 runs (119 atoms): 84 to 289 s each on 16 vCPUs (AMD EPYC).", "levels of the glass in our DFT code, once with HSE06 and twice with dielectric-dependent PBE0, 6 runs (119 atoms): 257 to 471 s each on 16 vCPUs (AMD EPYC, Intel Xeon).", "melt and quench of the film with PET-MAD, 16 runs (147 atoms): 1,114 to 2,959 s each on 4 vCPUs (AMD EPYC, Intel Xeon).", "relaxation of the sheet on the film with PET-MAD and D3, 16 runs (183 atoms): 528 to 905 s each on 4 vCPUs (AMD EPYC).", "r²SCAN+rVV10 relaxation of the stack in our DFT code, 16 runs (183 atoms): 61 to 139 s each on 16 vCPUs (AMD EPYC)."]}